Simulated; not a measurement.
{"formula": "BiCu3Ni4O12", "space_group": "Im-3", "property": "magnetic moments under pressure", "method": {"name": "r²SCAN+U (U = 2.4 eV on Ni), from cells of slightly less and more volume with the shape and atoms relaxed, at 0 K", "program": "dft", "known_error": "In our tests of r²SCAN on three strongly magnetic metals, the net moment's fall with pressure was within 12% of the measured one in two of them, but three times too small in YFe₂, and in 29 crystals whose d ln m/d ln V was 1 or more, another meta-GGA found no magnetic order in half, and typically differed by a factor of two in the rest."}, "notes": ["The values leave out spin–orbit coupling.", "The remaining notes are on the crystal's structure and ground state.", "r²SCAN binds monovalent Cu in oxides too weakly against divalent Cu and the metal, by about 0.1 eV for each Cu atom in our test against measurement. So it makes Cu₂O unstable against CuO and Cu, though the real one is stable.", "r²SCAN+U can choose the wrong magnetic order, or give one to a crystal that really has none."], "caution": "The crystal's structure or ground state is in some doubt; see the notes after the results.", "values": {"log_moment_slope_with_log_volume": 1.64, "hydrostatic_bulk_modulus_GPa": 201}, "structure": {"cell": {"a": 7.234}, "sites": [["Bi", "2a", 0, 0, 0], ["Cu", "6b", 0, 0.5, 0.5], ["Ni", "8c", 0.25, 0.25, 0.25], ["O", "24g", 0, 0.1727, 0.3119]], "relaxed_in": "r²SCAN+U (U = 2.4 eV on Ni)", "starting_structure": "a calculated one from the Alexandria database"}, "ground_state": {"method": "r²SCAN+U", "program": "dft", "energy_above_hull_meV_per_atom": 22, "magnetic_order": "ferromagnetic"}, "notes_on_the_results": {"notes": ["With 2% less and more volume (steps of 0.02 in ln V), and the shape and atoms relaxed, in the same magnetic order, the pressure changes by +4.22 and −3.81 GPa, which is a bulk modulus of 201 GPa.", "The integral of the spin density's size, which is 0.31 μB per atom, changes by −3.18% when squeezed and by +3.38% when stretched, so d ln m/d ln V is 1.64. The net moment doesn't change.", "The remaining notes are on the crystal's structure and ground state.", "The Ni ions lie on a symmetry axis and, by a rough count from the net moment, may have their d level partly filled, and no run started from a Jahn–Teller distortion that alternates from ion to ion. So r²SCAN+U could have missed a gap that needs such a distortion, or an order of the orbitals or charges.", "The crystal comes out as a metal with its U, which suits insulators: a U favours moments, and an order of charges or orbitals that would open a gap can be missed."]}, "run_times": {"this_property": ["r²SCAN+U relaxation in a fixed cell, 3 runs (20 atoms, 8×8×8 k-mesh, spin-polarised): from 11 s (2 steps) to 24 s (3 steps) on 16 vCPUs, summing to 58 s."]}}